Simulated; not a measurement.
{"formula": "SrCaCr2O8", "space_group": "I-4m2", "property": "lattice thermal conductivity", "of": {"temperature_K": 300}, "method": {"name": "the phonons' Boltzmann equation with three-phonon, four-phonon and isotope scattering, and wave-like tunnelling between branches, on forces from r²SCAN", "program": "The DFT code, and phono3py 4.13, with our own scripts for the force constants, the four-phonon rates and the isotopes' scattering", "known_error": "In our test of r²SCAN near 300 K on 44 crystals that are bonded in three dimensions, it lay typically 13% above single crystals' measured values and 50% above polycrystals', and one in ten was off by a factor of 2. Our first tests had four-phonon rates from the quartic constants alone. With this record's method, on r²SCAN's or r²SCAN+rVV10's forces from the DFT code, 68 crystals' conductivities near 300 K lay a median of 12% above their measured values, and missed them by a factor of 1.3 on average. Most of those have no molecular ion."}, "notes": ["Sr and Ca are ordered here on sites with like surroundings, over which a real sample may mix them at random. The conductivity is the ordered model's. Scattering by disorder is left out, so the disordered alloy's may be several times lower, above all where it mixes unlike masses.", "The conductivity is a mean over directions, for the perfect lattice as it is at 0 K, whether or not that survives to this temperature.", "The force constants were fitted to the forces in 118 randomly displaced supercells, with Born charges found by perturbation theory with r²SCAN.", "The strongest bonds set the cubic forces' share, which says little of a loosely held atom.", "The carriers' medians are weighted by the heat that each mode carries, and that of the free path needn't be the product of the other two. These medians follow whichever modes still carry the heat, so more scattering can raise them.", "Branches are counted from the lowest at each wavevector.", "The phonons' mesh has 686 wavevectors, and a listed mode's share of the heat is that of all its equivalent wavevectors together. The modes nearest Γ also stand for the longer waves that the mesh misses, so their shares, and those of the lowest frequencies, depend on the mesh. The four-phonon rates are sampled at random, so the lifetime and share of a mode that is scattered mostly that way can be far off.", "Tunnelling between branches is in the conductivity, and is left out of the shares of the heat and of the medians.", "An element's sites are numbered in the order in which the structure lists them.", "Wavevectors q are in the reciprocal axes of the conventional cell.", "The remaining notes are on the crystal's structure and ground state.", "In a chromate or an alkali metal's vanadate, the gap in r²SCAN can be too wide, as four were by 15 to 23% in our tests."], "structure": {"cell": {"a": 7.393, "c": 6.391}, "sites": [["Sr", "2a", 0, 0, 0], ["Ca", "2c", 0, 0.5, 0.25], ["Cr", "2b", 0, 0, 0.5], ["Cr", "2d", 0, 0.5, 0.75], ["O", "8i", 0.1786, 0, 0.653], ["O", "8i", 0.3262, 0, 0.0911]], "relaxed_in": "r²SCAN", "starting_structure": "a calculated one from the Alexandria database"}, "values": {"conductivity_W_per_m_K": 3.0, "conductivity_by_axis_W_per_m_K": {"a": 2.6, "b": 2.6, "c": 3.9}, "isotopically_pure_conductivity_W_per_m_K": 3.1, "conductivity_in_100_nm_grains_W_per_m_K": 2.5, "conductivity_by_axis_within_one_100_nm_grain_W_per_m_K": {"a": 2.2, "b": 2.2, "c": 3.2}, "frequency_below_which_heat_is_carried_in_100_nm_grains_cm-1": {"50%": 67, "90%": 165}, "percent_of_heat_by_the_lowest_three_branches_in_100_nm_grains": 59, "lattice_thermal_diffusivity_mm2_per_s": 1.5, "isochoric_heat_capacity_MJ_per_m3_K": 2.1, "heat_carriers": {"median_free_path_nm": null, "median_speed_km_per_s": 3.0, "median_lifetime_ps": null, "percent_of_heat_capacity_that_carries_half_the_heat": null}, "frequency_below_which_heat_is_carried_cm-1": {"50%": 59, "90%": 151}, "percent_of_heat_by_frequency_cm-1": {"0 to 50": 37, "50 to 100": 39, "100 to 150": 13, "150 to 200": 4, "200 to 250": 1, "250 to 300": 1, "over 300": 5}, "percent_of_heat_by_branch": {"1": 34, "2": 22, "3": 7, "4": 14, "5": 2, "6": 4, "7 to 36": 17}, "modes_that_carry_the_most_heat": [{"branch": 1, "at": "q = (1/7, 0, 1/7)", "equivalent_wavevectors": 8, "frequency_cm-1": 23, "speed_km_per_s": 2.7, "lifetime_ps": null, "percent_of_heat": null}, {"branch": 2, "at": "q = (1/7, 0, 0)", "equivalent_wavevectors": 4, "frequency_cm-1": 19, "speed_km_per_s": 2.9, "lifetime_ps": null, "percent_of_heat": null}, {"branch": 4, "at": "q = (1/7, 0, 1/7)", "equivalent_wavevectors": 8, "frequency_cm-1": 62, "speed_km_per_s": 6.3, "lifetime_ps": null, "percent_of_heat": null}, {"branch": 4, "at": "q = (1/7, 1/7, 1/7)", "equivalent_wavevectors": 8, "frequency_cm-1": 67, "speed_km_per_s": 6.0, "lifetime_ps": null, "percent_of_heat": null}, {"branch": 1, "at": "q = (2/7, 1/7, 1/7)", "equivalent_wavevectors": 16, "frequency_cm-1": 44, "speed_km_per_s": 4.0, "lifetime_ps": null, "percent_of_heat": null}, {"branch": 1, "at": "q = (3/7, 1/7, 1/7)", "equivalent_wavevectors": 16, "frequency_cm-1": 47, "speed_km_per_s": 4.2, "lifetime_ps": null, "percent_of_heat": null}, {"branch": 2, "at": "q = (1/7, 0, 1/7)", "equivalent_wavevectors": 8, "frequency_cm-1": 39, "speed_km_per_s": 4.0, "lifetime_ps": null, "percent_of_heat": null}, {"branch": 1, "at": "q = (4/7, 1/7, 1/7)", "equivalent_wavevectors": 16, "frequency_cm-1": 51, "speed_km_per_s": 4.2, "lifetime_ps": null, "percent_of_heat": null}], "heat_capacity_weighted_anharmonic_linewidth_percent_of_frequency": 3.3, "cubic_forces_at_classical_thermal_displacements_percent_of_harmonic": 14, "four_phonon_percent_of_heat_carrying_phonons_scattering": 16, "tunnelling_percent_of_conductivity": 11}, "ground_state": {"method": "r²SCAN", "program": "dft", "energy_above_hull_meV_per_atom": 16, "magnetic_order": "none"}, "notes_on_the_results": {"notes": ["The isotopes' scattering is by Tamura's formula, with each atom's density of modes from our own sum over 27,777 wavevectors, in place of phono3py's widths.", "The four-phonon rates are our own sum of the golden rule. Beside the quartic constants, their amplitude has the cubic ones in second order, which cancel much of the quartic term where stiff bonds swing.", "Resonances, which the three-phonon rates already count, are subtracted from the four-phonon ones, and a rate that then falls below zero is set to zero.", "The values along a and b are rough, since in the relaxation-time approximation they change by 20% between a coarser mesh of phonons and this one.", "In a piezoelectric crystal single modes' lifetimes are sensitive to the dynamical quadrupoles, which are left out. So the listed modes have no lifetimes or shares of the heat, and only the speed is given for the carriers.", "The conductivity would be 19% higher without four-phonon scattering, and unchanged in the relaxation-time approximation.", "Our own correction for the longest sound waves, which phono3py's mesh samples poorly, gives 10% of the conductivity.", "The grains' walls are taken to scatter every phonon. The conductivity in grains includes 0.34 W/(m K) of tunnelling, which was calculated again with the walls' scattering added to the modes' widths. The values by axis within one grain include tunnelling.", "Tunnelling isn't calculated again for the mean values without four-phonon scattering and with one isotope of each element, but is held at 0.34 W/(m K).", "By the fitted force constants, the lowest optical mode at Γ is 49 cm⁻¹, moving the atoms mostly perpendicular to c, with 100% of its kinetic energy on O (70% on O2 and 30% on O1); and the lowest mode of the waves that double the cell, at the zone-boundary point q = (0, 0, 1), is 35 cm⁻¹, moving the atoms mostly perpendicular to c, with 32% of its kinetic energy on O (20% on O2 and 13% on O1), 30% on Sr, 27% on Cr (17% on Cr2 and 11% on Cr1) and 10% on Ca. Under 40 cm⁻¹ the fit can be off by tens of cm⁻¹, and can hide a weak instability. A mode can be low because its atoms are heavy, so these shares needn't show which atom is held most loosely.", "A separate calculation of its harmonic spectrum, by frozen waves, found no imaginary mode at its own wavevectors."]}, "run_times": {"this_property": ["Drawing of randomly displaced supercells: 2 s on 4 vCPUs (Intel Xeon).", "r²SCAN single point, 104 runs: from 8 s (36 atoms, 4 k-points) to 26 s (48 atoms, 2×2×2 k-mesh) on 4 vCPUs (AMD EPYC), summing to 30 min.", "r²SCAN single point, 18 runs (60 atoms): from 9 s to 14 s (both of those: 2×2×2 k-mesh) on 16 vCPUs (AMD EPYC), summing to 3.6 min.", "r²SCAN DFPT permittivity and Born charges with their ground state (12 atoms, 5×5×5 k-mesh, further k-points of its own for the field's response): 11 s on 16 vCPUs (AMD EPYC).", "phono3py and our own script, phonon Boltzmann transport with three-phonon scattering and randomly sampled four-phonon processes, after a fit of force constants to given forces (12 atoms, 686 three-phonon q-points): 10 min on 16 vCPUs (AMD EPYC).", "Together these used 5.8 vCPU-hours."]}}